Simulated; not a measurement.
{"formula": "Ca2Mg3Ga2", "space_group": "C2/m", "property": "relaxed structure and formation energy", "method": {"name": "r²SCAN", "program": "dft", "known_error": "On alloys and other crystals with few anions or none in our tests, it missed measured formation enthalpies by 0.05 eV per atom and volumes by 1.5% on average. Its competing phases and elements may have used any of our builds. Put on one zero, their energies agreed within 0.13 meV per atom in nine of ten, but about one magnetic run in fifty ended in another state."}, "notes": ["A learned potential took the relaxation's first steps, and DFT finished it. No distortion of lower symmetry was looked for, except any that an order of spins or orbitals brings, so the crystal may be unstable against one.", "The hull is built from a list of measured and predicted phases of these elements, in the same method. Most of those were relaxed by a learned potential and then loosely by DFT, which in a few left the potential's cell as it was.", "The states at the Fermi level are averaged over about 0.1 eV.", "A label such as Mg1 counts that element's sites, in the structure's order.", "The formation energy is relative to fcc Ca, hcp Mg and α-Ga."], "structure": {"cell": {"a": 10.817, "b": 4.546, "c": 7.167, "beta": 101.82}, "sites": [["Ca", "4i", 0.3752, 0, 0.6406], ["Mg", "2a", 0, 0, 0], ["Mg", "4i", 0.3171, 0, 0.1306], ["Ga", "4i", 0.0882, 0, 0.6621]], "relaxed_in": "r²SCAN", "before_relaxation": {"source": "a calculated one from the Alexandria database", "space_group": "C2/m", "cell": {"a": 10.802, "b": 4.544, "c": 7.267, "beta": 100.89}, "sites": [["Ca", "4i", 0.3746, 0, 0.6418], ["Mg", "2a", 0, 0, 0], ["Mg", "4i", 0.3171, 0, 0.1323], ["Ga", "4i", 0.0863, 0, 0.66]]}}, "values": {"formation_energy_eV_per_atom": -0.308, "energy_above_hull_meV_per_atom": 33, "cohesive_energy_eV_per_atom": 2.45, "band_gap_eV": 0.0, "states_at_fermi_level_per_eV_per_atom": 0.43, "unenhanced_sommerfeld_coefficient_mJ_per_K2_per_mol_of_atoms": 1.02, "density_g_per_cm3": 2.82, "volume_Å3_per_atom": 24.64, "magnetic_order": "none", "dimensions_of_bonding": 3, "is_polar": false, "nearest_neighbours_Å": {"Ga–Ga": 2.69, "Mg–Ga": 2.78, "Ca–Ga": 3.14}, "neighbours": {"Ca": "5 Ga (1 at 3.14 and 4 at 3.22 Å), 7 Mg at 3.40 to 3.69 Å and 3 Ca (1 at 3.69 and 2 at 3.78 Å)", "Mg1": "2 Ga at 2.78 Å (180° apart), 6 Mg (4 at 3.27 and 2 at 3.37 Å) and 4 Ca at 3.49 Å [distorted cuboctahedron]", "Mg2": "2 Ga at 2.79 Å (109° apart), 5 Mg (2 at 3.11, 2 at 3.27 and 1 at 3.37 Å) and 5 Ca (1 at 3.40, 1 at 3.58 and 3 at 3.69 Å)", "Ga": "1 Ga at 2.69 Å, 3 Mg (1 at 2.78 and 2 at 2.79 Å) and 5 Ca (1 at 3.14 and 4 at 3.22 Å)"}, "lowest_mixture_of_other_formulas": [{"formula": "CaMg2Ga", "space_group": "Cmcm", "share_of_atoms": 0.571, "formation_energy_eV_per_atom": -0.301, "structure_is_from": "Alexandria"}, {"formula": "CaMgGa", "space_group": "P-62m", "share_of_atoms": 0.429, "formation_energy_eV_per_atom": -0.395, "structure_is_from": "Alexandria"}], "energy_above_that_mixture_meV_per_atom": 33}, "notes_on_the_results": {"notes": ["Another structure of this formula, one from Alexandria in space group C2/m too, lies 5 meV per atom above the crystal, which counts as a tie, and has nearly the same volume.", "No moments survive from a start with parallel spins."]}, "run_times": {"relaxation_and_ground_state": ["The learned potential PET-MAD, first guess at the structure, which DFT may not use (7 atoms): 13 s on 4 vCPUs (AMD EPYC).", "r²SCAN single point, 3 runs (7 atoms): from 7 s (200 k-points, light settings) to 27 s (200 k-points, spin-polarised, light settings) on 4 vCPUs, summing to 43 s.", "r²SCAN single point (7 atoms, 576 k-points): 8 s on 16 vCPUs (AMD EPYC).", "r²SCAN relaxation, 2 runs (7 atoms): 10 s (576 k-points, 4 steps) and 11 s (240 k-points, 7 steps) on 16 vCPUs.", "r²SCAN single point with band energies (7 atoms, 288 k-points, bands at 369 k-points): 8 s on 16 vCPUs (AMD EPYC).", "Together these used 14 vCPU-minutes."]}}